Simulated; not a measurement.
{"formula": "Tm2O2(CN2)", "space_group": "P-3m1", "property": "lattice thermal conductivity", "of": {"temperature_K": 600}, "method": {"name": "the phonons' Boltzmann equation with three-phonon, four-phonon and isotope scattering, and wave-like tunnelling between branches, on forces from r²SCAN", "program": "Our DFT code, phono3py 4.13 and FourPhonon 1.3, with our own scripts for the force constants", "known_error": "In our test of r²SCAN near 300 K on 7 crystals with such strongly damped phonons, it was typically a factor of 1.4 from the measured value, and mostly too low."}, "notes": ["The crystal is taken as perfectly ordered, and any mixing of its elements on one kind of site, as in a solid solution, would usually lower the conductivity, and greatly if their masses differ widely.", "The conductivity is a mean over directions, for the perfect lattice as it is at 0 K, whether or not that survives to this temperature.", "The force constants were fitted to the forces in 114 randomly displaced supercells, with Born charges found by perturbation theory in our DFT code with r²SCAN.", "The strongest bonds set the cubic forces' share, which says little of a loosely held atom.", "The carriers' medians are weighted by the heat that each mode carries, and that of the free path needn't be the product of the other two. These medians follow whichever modes still carry the heat, so more scattering can raise them.", "Branches are counted from the lowest at each wavevector.", "The phonons' mesh has 1,575 wavevectors, and a listed mode's share of the heat is that of all its equivalent wavevectors together. The modes nearest Γ also stand for the longer waves that the mesh misses, so their shares, and those of the lowest frequencies, depend on the mesh. The four-phonon rates are sampled at random, so the lifetime and share of a mode that is scattered mostly that way can be far off.", "Tunnelling between branches is in the conductivity, and is left out of the shares of the heat and of the medians.", "The 4f levels of Tm, which scatter phonons and hold heat in a real crystal, are left out.", "Wavevectors q are in the reciprocal axes of the conventional cell.", "Our tests of these vibrations against measurement had no crystal with a partly filled 4f shell in the core.", "The remaining notes are on the crystal's structure and ground state.", "Tm is calculated as trivalent, with its 4f electrons held in the core, so their moment and levels are left out. Its PAW file is pslibrary's, regenerated with an added f projector that was set by agreement with VASP.", "Tm's empty 4f level may really lie below the conduction band, and narrow the gap.", "The gap in r²SCAN is usually too narrow, unless a real 4f level lies inside it."], "caution": "Some of these results are doubtful; see the notes after them.", "values": {"conductivity_W_per_m_K": 4.1, "conductivity_by_axis_W_per_m_K": {"a": 4.5, "b": 4.5, "c": 3.1}, "isotopically_pure_conductivity_W_per_m_K": 4.1, "conductivity_in_100_nm_grains_W_per_m_K": 3.4, "conductivity_by_axis_within_one_100_nm_grain_W_per_m_K": {"a": 3.8, "b": 3.8, "c": 2.6}, "frequency_below_which_heat_is_carried_in_100_nm_grains_cm-1": {"50%": 87, "90%": 195}, "percent_of_heat_by_the_lowest_three_branches_in_100_nm_grains": 70, "lattice_thermal_diffusivity_mm2_per_s": 1.5, "isochoric_heat_capacity_MJ_per_m3_K": 2.76, "heat_carriers": {"median_free_path_nm": 12, "median_speed_km_per_s": 2.6, "median_lifetime_ps": 4.2, "percent_of_heat_capacity_that_carries_half_the_heat": 2.2}, "frequency_below_which_heat_is_carried_cm-1": {"50%": 76, "90%": 177}, "percent_of_heat_by_frequency_cm-1": {"0 to 50": 28, "50 to 100": 38, "100 to 150": 19, "150 to 200": 7, "200 to 250": 1, "250 to 300": 1, "300 to 350": 0, "over 350": 5}, "percent_of_heat_by_branch": {"1": 21, "2": 27, "3": 27, "4": 7, "5": 7, "6": 4, "7 to 21": 8}, "modes_that_carry_the_most_heat": [{"branch": 3, "at": "q = (1/15, 0, 0)", "equivalent_wavevectors": 6, "frequency_cm-1": 38, "speed_km_per_s": 5.3, "lifetime_ps": 18, "percent_of_heat": 4.5}, {"branch": 1, "at": "q = (1/15, 0, 0)", "equivalent_wavevectors": 6, "frequency_cm-1": 11, "speed_km_per_s": 2.1, "lifetime_ps": 85, "percent_of_heat": 3.4}, {"branch": 3, "at": "q = (1/15, 0, 1/7)", "equivalent_wavevectors": 6, "frequency_cm-1": 44, "speed_km_per_s": 4.6, "lifetime_ps": 12, "percent_of_heat": 1.9}, {"branch": 2, "at": "q = (1/15, 1/15, 1/7)", "equivalent_wavevectors": 12, "frequency_cm-1": 36, "speed_km_per_s": 3.4, "lifetime_ps": 13, "percent_of_heat": 1.9}, {"branch": 3, "at": "q = (0, 0, 1/7)", "equivalent_wavevectors": 2, "frequency_cm-1": 36, "speed_km_per_s": 6.0, "lifetime_ps": 20, "percent_of_heat": 1.8}, {"branch": 3, "at": "q = (0, 1/15, 1/7)", "equivalent_wavevectors": 6, "frequency_cm-1": 44, "speed_km_per_s": 4.5, "lifetime_ps": 11, "percent_of_heat": 1.6}, {"branch": 3, "at": "q = (1/15, 1/15, 1/7)", "equivalent_wavevectors": 12, "frequency_cm-1": 66, "speed_km_per_s": 4.6, "lifetime_ps": 5.7, "percent_of_heat": 1.5}, {"branch": 3, "at": "q = (1/15, 1/15, 0)", "equivalent_wavevectors": 6, "frequency_cm-1": 64, "speed_km_per_s": 5.0, "lifetime_ps": 7.6, "percent_of_heat": 1.2}], "heat_capacity_weighted_anharmonic_linewidth_percent_of_frequency": 6.2, "that_linewidth_without_four_phonon_scattering_percent": 4.0, "cubic_forces_at_classical_thermal_displacements_percent_of_harmonic": 22, "four_phonon_percent_of_heat_carrying_phonons_scattering": 17, "tunnelling_percent_of_conductivity": 10}, "structure": {"cell": {"a": 3.628, "c": 8.085}, "sites": [["Tm", "2d", "1/3", "2/3", 0.3242], ["C", "1a", 0, 0, 0], ["O", "2d", "1/3", "2/3", 0.6024], ["N", "2c", 0, 0, 0.1517]], "relaxed_in": "r²SCAN", "starting_structure": "a calculated one from the Materials Project"}, "ground_state": {"method": "r²SCAN", "program": "our DFT code", "energy_above_hull_meV_per_atom": 0, "magnetic_order_without_4f_moments": "none"}, "notes_on_the_results": {"notes": ["The conductivity would be 35% higher without four-phonon scattering, and 1% lower in the relaxation-time approximation. The rise without four-phonon scattering is more than those collisions' share suggests, partly since it rests on modes with little other scattering, which are sampled coarsely.", "Our own correction for the longest sound waves, which phono3py's mesh samples poorly, gives 7% of the conductivity.", "The grains' walls are taken to scatter every phonon. The conductivity in grains includes 0.42 W/(m K) of tunnelling, which was calculated again with the walls' scattering added to the modes' widths. The values by axis within one grain include tunnelling.", "Tunnelling isn't calculated again for the mean values without four-phonon scattering and with one isotope of each element, but is held at 0.42 W/(m K).", "By the fitted force constants, the lowest optical mode at Γ is 98 cm⁻¹, moving the atoms mostly perpendicular to c, with 91% of its kinetic energy on Tm; and the lowest mode of the waves that double the cell, at A, is 18 cm⁻¹, moving the atoms mostly perpendicular to c, with 85% of its kinetic energy on Tm. Under 40 cm⁻¹ the fit can be off by tens of cm⁻¹, and can hide a weak instability. A mode can be low because its atoms are heavy, so these shares needn't show which atom is held most loosely.", "At 600 K its phonons are strongly damped. Heat then also shifts their frequencies, which is left out, and can change the value by a third or more.", "A separate calculation of its harmonic spectrum, by frozen waves, found no imaginary mode at its own wavevectors.", "The remaining notes are on the crystal's structure and ground state.", "An estimate puts this formula's other structure higher. It rests on a stored DFT result in VASP's r²SCAN, shifted by a fit to the scale of our DFT code's r²SCAN. Only the shift depends on a structure that a learned potential relaxed."]}, "run_times": {"this_property": ["Drawing of randomly displaced supercells: 1 s on 4 vCPUs (AMD EPYC).", "Our DFT code, r²SCAN single point, 118 runs: from 6 s (21 atoms, 2×2×2 k-mesh) to 21 s (35 atoms, 12 k-points) on 4 vCPUs (AMD EPYC), summing to 24 min.", "Our DFT code, r²SCAN DFPT permittivity and Born charges with their ground state (7 atoms, 144 k-points, 192-point k-mesh for the field's response in a reduced basis, 896-point k-mesh for the sum of the electric susceptibility): 1.7 min on 4 vCPUs (AMD EPYC).", "phono3py and FourPhonon, phonon Boltzmann transport with three-phonon scattering and randomly sampled four-phonon processes, after a fit of force constants to given forces (7 atoms, 1,575 three-phonon q-points): 3.7 min on 16 vCPUs (Intel Xeon).", "Together these used 2.7 vCPU-hours."]}}